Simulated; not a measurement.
{"formula": "Er2CdS4", "space_group": "Fd-3m", "property": "relaxed structure and ground state", "method": {"name": "PBEsol", "program": "our DFT code", "in_general": "The crystal is relaxed with density functional theory in our DFT code, a plane-wave PAW code, using PBEsol, a GGA functional, with spin. DFT starts from a learned potential's guess (PET-MAD or PET-OMat) where that lies near the starting structure, and from the starting structure too where the guess goes far. A few collinear magnetic orders are tried wherever a moment survives, and the relaxation keeps the starting symmetry unless such an order lowers it. All this is at 0 K, for perfectly ordered crystals, without zero-point energy, spin–orbit coupling, a Hubbard U or long-range dispersion forces.", "caveats": ["Holding 4f in the core can leave false steps in formation energy against La and Lu, which keep it in the valence. We haven't measured them in PBEsol. A frozen 4f shell overstates the lanthanides' contraction. In our r²SCAN tests against measured cells, insulators' volumes were typically 2% too large with Pr or Nd and 1 to 2% too small with Dy to Tm, against 0.5% too large with Y, La or Lu.", "Our PAW files hold the 4f electrons of Er in the core, as those of a trivalent ion, so its 4f moments and levels are left out unless a method treats that shell by name."]}, "notes": ["Er is calculated as trivalent, with its 4f electrons held in the core, so their moment and levels are left out. Its PAW file is pslibrary's, regenerated by Quantum ESPRESSO 7.5's atomic code with an added f projector that was set by agreement with VASP.", "Holding 4f in the core can leave false steps in formation energy against La and Lu, which keep it in the valence. We haven't measured them in PBEsol. A frozen 4f shell overstates the lanthanides' contraction. In our r²SCAN tests against measured cells, insulators' volumes were typically 2% too large with Pr or Nd and 1 to 2% too small with Dy to Tm, against 0.5% too large with Y, La or Lu."], "structure": {"origin_choice": 2, "cell": {"a": 11.051}, "sites": [["Er", "16c", 0, 0, 0], ["Cd", "8b", 0.375, 0.375, 0.375], ["S", "32e", 0.2427, 0.2427, 0.2427]], "relaxed_in": "PBEsol", "starting_structure": "a measured one from the Crystallography Open Database", "before_relaxation": {"space_group": "Fd-3m", "origin_choice": 2, "cell": {"a": 11.1}, "sites": [["Er", "16c", 0, 0, 0], ["Cd", "8b", 0.375, 0.375, 0.375], ["S", "32e", 0.2409, 0.2409, 0.2409]]}}, "values": {"volume_Å3_per_atom": 24.1, "density_g_per_cm3": 5.66, "formation_energy_eV_per_atom": -1.698, "band_gap_eV": 0.97, "least_direct_gap_eV": 0.97, "magnetic_order_without_4f_moments": "none"}, "measured": ["Measured at an unlisted temperature: a = 11.100 Å (Tomas et al., Materials Research Bulletin 13, 857, 1978; COD 1525393). The relaxed volume is 1.3% smaller. In the measured cell, the relaxed fractional coordinates put every atom within 0.04 Å of its measured place."], "notes_on_the_results": {"notes": ["Relaxed Er₂CdS₄: space group Fd-3m, 14 atoms in the primitive cell, 24.10 Å³ per atom, 5.66 g/cm³", "Neighbours: Er has 6 S at 2.68 Å [ErS₆ octahedron, angles 87 to 93°]. Cd has 4 S at 2.53 Å [CdS₄ tetrahedron]. S has 1 Cd at 2.53 Å and 3 Er at 2.68 Å. The shortest Er–Er distance is 3.91 Å.", "Formation energy: −1.698 eV per atom, from hcp Er (space group P6_3/mmc), hcp Cd (space group P6_3/mmc) and orthorhombic S₈ (space group Fddd).", "Magnetism: no moments survive from a start with parallel spins. Er's 4f moment is left out, since its 4f electrons are held in the core.", "Band gap (PBEsol): 0.97 eV, direct, at Γ."]}, "run_times": {"this_calculation": ["Our DFT code, PBEsol single point, 3 runs (14 atoms): from 10 s (5×5×5 k-mesh) to 26 s (3×3×3 k-mesh, spin-polarised) on 4 vCPUs (Intel Xeon), summing to 47 s.", "Our DFT code, PBEsol relaxation (14 atoms, 4×4×4 k-mesh, 5 steps): 49 s on 4 vCPUs (Intel Xeon).", "Our DFT code, PBEsol single point with band energies, 2 runs (14 atoms, 4×4×4 k-mesh): 9 s (bands at 2 k-points) and 32 s (bands at 32 k-points) on 4 vCPUs (Intel Xeon).", "Together these used 9.1 vCPU-minutes."]}}